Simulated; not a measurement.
{"formula": "K2Bi2PaS6", "space_group": "C2/m", "property": "magnetic ground state among collinear orders", "method": {"name": "r²SCAN+rVV10", "program": "dft", "known_error": "On compounds of Ce, Yb and the actinides in our tests, it told rightly whether a magnet has a net moment or is an antiferromagnet in 29 of 41, and gave moments to 30 of 43 that have no magnetic order. Its competing phases and elements may have used any of our builds. Put on one zero, their energies agreed within 0.13 meV per atom in nine of ten, but about one magnetic run in fifty ended in another state."}, "notes": ["The moments are spins alone, and a site's is that within a sphere whose radius is about 0.4 of its atom's shortest bond.", "The values with spin–orbit coupling rest on a further run, with no atom moved and the spins started along c. All the others leave it out.", "Few compounds of Pa have been made, so a missing competing phase is likelier than usual.", "A partly filled 5f shell has several states in r²SCAN, and a calculation can end in one that is up to 0.1 eV per atom above the lowest, with another gap and another ranking of the magnetic orders.", "The moments on protactinium are the spins alone, without the orbital moment, which opposes the spin and is usually as large or larger. The real moments on protactinium, and their order, may be quite different, or they may vanish.", "r²SCAN puts the filled 5f levels of protactinium too high and the empty ones too low, so the real gap may be much wider than r²SCAN's.", "The ground state's two gaps alone don't show whether spin–orbit coupling has inverted the bands.", "With spin–orbit coupling a gap in r²SCAN+rVV10 is usually too narrow, unless the bands are inverted, so it needn't be nearer the real one than the gap without."], "caution": "Some of these results are doubtful; see the notes after them.", "values": {"magnetic_order": "ferromagnetic", "kind_of_order_is_decided_in_this_method": false, "net_moment_μB_per_formula_unit": 1.0, "magnetisation_T": 0.036, "site_moments_μB": {"Pa": 0.92}, "with_spin_orbit": {"sizes_of_spin_moments_μB": {"Pa": 0.81}, "net_spin_moment_μB_per_formula_unit": 0.9}, "without_it_on_the_same_k_points": {"sizes_of_spin_moments_μB": {"Pa": 0.92}, "net_spin_moment_μB_per_formula_unit": 1.0}, "list_of_orders": [{"order": "parallel spins", "energy_meV_per_magnetic_atom": 0}, {"order": "spins opposed in none of the Pa–Pa pairs at 7.06 Å and all at 7.79 Å", "energy_meV_per_magnetic_atom": 0.0}, {"order": "spins opposed in half of the Pa–Pa pairs at 7.06 Å and none at 7.79 Å", "energy_meV_per_magnetic_atom": 0.2}, {"order": "spins opposed in half of the Pa–Pa pairs at 7.06 Å and all at 7.79 Å", "energy_meV_per_magnetic_atom": 0.2}, {"order": "spins opposed in all of the Pa–Pa pairs at 7.06 Å and none at 7.79 Å", "energy_meV_per_magnetic_atom": 0.2}]}, "structure": {"cell": {"a": 7.072, "b": 12.213, "c": 7.79, "beta": 108.18}, "sites": [["K", "4g", 0, 0.1704, 0], ["Bi", "4h", 0, 0.3327, 0.5], ["Pa", "2c", 0, 0, 0.5], ["S", "4i", 0.2503, 0, 0.2941], ["S", "8j", 0.232, 0.1638, 0.7055]], "relaxed_in": "r²SCAN+rVV10", "starting_structure": "a calculated one from the Alexandria database"}, "ground_state": {"method": "r²SCAN+rVV10", "program": "dft", "energy_above_hull_meV_per_atom": 36}, "notes_on_the_results": {"notes": ["By their coarse meshes of k-points, the list's energies can be several meV off.", "The magnetic order is undecided, since the lowest states are too close to rank with confidence. One of them has opposed spins and no net moment, and the values are for another. The spins lie 7.1 Å or more apart and hardly couple, so they would be paramagnetic at all but the lowest temperatures.", "This is the lowest state found from seven collinear starts. The list's distances and energies, per Pa, are from rougher runs with fewer k-points, on the structure relaxed from parallel spins. With the full k-points, and relaxed only where that promised a gain, the best other state lies within 0.1 meV per Pa of it. The list leaves out further states, from +0.2 up."]}}